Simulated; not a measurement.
{"formula": "LaCuNb2O7Cl", "space_group": "P4/mmm", "property": "band gap and magnetic moments under pressure", "method": {"name": "r²SCAN, from cells of slightly less and more volume with the shape and atoms relaxed, at 0 K", "program": "dft", "known_error": "In our tests of r²SCAN on nine mostly stiff crystals without moments, the gap's dE/d ln V was on average 1.0 eV from the measured one and its dE/dP 7 meV per GPa, though a soft crystal's error per GPa can be many times that, and those tests say nothing of a magnet's slopes."}, "notes": ["The remaining notes are on the crystal's structure and ground state.", "A real form can lie above another if it is made at high pressure or temperature. DFT can also misrank two forms, as r²SCAN puts rutile above anatase, and hcp Co above bcc.", "r²SCAN can choose the wrong magnetic order, or give one to a crystal that really has none."], "caution": "Some of these results are doubtful; see the notes after them.", "structure": {"cell": {"a": 3.866, "c": 11.746}, "sites": [["La", "1a", 0, 0, 0], ["Cu", "1d", 0.5, 0.5, 0.5], ["Nb", "2h", 0.5, 0.5, 0.1937], ["O", "1c", 0.5, 0.5, 0], ["O", "2h", 0.5, 0.5, 0.345], ["O", "4i", 0, 0.5, 0.1561], ["Cl", "1b", 0, 0, 0.5]], "relaxed_in": "r²SCAN", "starting_structure": "a calculated one from the Materials Project"}, "values": {"gap_slope_with_pressure_meV_per_GPa": 3.9, "gap_slope_with_log_volume_eV": -0.6, "least_direct_gap_slope_with_log_volume_eV": -1.48, "log_moment_slope_with_log_volume": 0.26, "hydrostatic_bulk_modulus_GPa": 153}, "ground_state": {"method": "r²SCAN", "program": "dft", "energy_above_hull_meV_per_atom": 47, "band_gap_eV": 0.85, "magnetic_order": "antiferromagnetic"}, "notes_on_the_results": {"notes": ["With 2% less and more volume (steps of 0.02 in ln V), and the shape and atoms relaxed, in the same magnetic order, the pressure changes by +3.20 and −2.94 GPa, which is a bulk modulus of 153 GPa. Each 1% of volume changes a by 0.43% and c by 0.14%.", "The r²SCAN gap changes by +10 meV when squeezed and by −14 meV when stretched, so dE/d ln V is −0.60 eV and dE/dP is 3.9 meV per GPa.", "The least direct gap changes by +29 meV when squeezed and by −30 meV when stretched, so its dE/d ln V is −1.48 eV and its dE/dP is 9.6 meV per GPa.", "The integral of the spin density's size, which is 0.07 μB per atom, changes by −0.56% when squeezed and by +0.49% when stretched, so d ln m/d ln V is 0.26.", "A slope of under 1 eV in the volume is within the method's error, so even its sign is unsure.", "The remaining notes are on the crystal's structure and ground state.", "Another structure of this formula, one from the Materials Project in space group Pbam, lies 17 meV per atom below the crystal.", "Without a U, the gap in r²SCAN of a compound with moments on an open d shell can be several times too narrow."]}, "run_times": {"this_property": ["r²SCAN relaxation in a fixed cell, 6 runs (24 atoms, 120 k-points, spin-polarised): from 26 s (2 steps) to 39 s (5 steps) on 16 vCPUs (AMD EPYC), summing to 3.1 min.", "r²SCAN single point with band energies, 3 runs (24 atoms, 120 k-points, spin-polarised): from 19 s (bands at 25 k-points) to 23 s (bands at 32 k-points) on 16 vCPUs (AMD EPYC), summing to 63 s.", "Together these used 67 vCPU-minutes."]}}